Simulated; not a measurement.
{"title": "Selective deposition: RuO₄ [ruthenium tetroxide] on a layer of the inhibitor Hhfac [hexafluoroacetylacetone (enol)] on amorphous Si₃N₄ with 4.3 NH₂ and 4.3 NH per nm²", "layer": {"each_molecule_binds_by": "Hhfac + NH₂* → C₅HO₂F₆* + NH₃", "molecules_in_the_full_cell": 2, "molecules_per_nm2": 1.7, "note": "The layer is taken as given here, whether or not it would form and last at a process's temperature."}, "notation": "A star marks what is bound to the surface, and an inhibitor's group is written as its formula in square brackets.", "series": [{"series": "Selective deposition: RuO₄ [ruthenium tetroxide] on a layer of Hhfac [hexafluoroacetylacetone (enol)] on each surface", "what_changes": "the surface"}, {"series": "Selective deposition: each precursor on a layer of Hhfac [hexafluoroacetylacetone (enol)] on amorphous Si₃N₄ with 4.3 NH₂ and 4.3 NH per nm²", "what_changes": "the precursor"}, {"series": "Selective deposition: RuO₄ [ruthenium tetroxide] on a layer of each inhibitor on amorphous Si₃N₄ with 4.3 NH₂ and 4.3 NH per nm²", "what_changes": "the inhibitor"}], "method": {"slab": "The slab was cut from a glass that learned NEP potentials quenched from the melt, and that r²SCAN+rVV10 relaxed to zero stress. Its lower part is held, and the cut bonds there are capped with H. The learned PET-MAD-S 1.6 annealed both the glass and the slab's top, and r²SCAN+rVV10 then chose among several forms. Learned potentials proposed the layer's packing. For this record DFT relaxed all but the 39 held atoms of the slab's 127 (Si₃₁C₁₀H₂₆N₄₄O₄F₁₂), in a periodic cell of 10.73 by 10.87 Å at 87° (1.16 nm²) that is 25 Å high. Those atoms and that height are the full layer's.", "dft": "Plane-wave PAW DFT, with a cutoff of 570 eV (around which the plane waves fade out), the Γ point alone, Gaussian smearing of 0.01 eV and a dipole correction. Each gas is one molecule in a box, at the same cutoff. Structures were converged on r²SCAN+rVV10's own forces, to 0.05 eV/Å, or at worst 0.1, unless a doubt says otherwise, by our optimiser, in which a learned potential only chooses the next point. Each energy is then a single point with a search for lower electronic states, magnetic ones included. The values in HSE06-D3(BJ), optB88-vdW and rev-vdW-DF2 are such single points on r²SCAN+rVV10's structures, and not those methods' own minima or saddles.", "search": "The structures were proposed by the potential PET-MAD (PET-MAD-S 1.6, learned from r²SCAN without spin), with D3(BJ) added. For binding, the whole precursor was dropped on the layer from up to 32 starts, and the lowest were briefly annealed with the layer. A reaction's own start counts as bound too, unless the potential's way in to it has a hump that would hinder it. A lower start behind such a hump is noted, or listed as a reaction if it binds by over 1.8 eV. Each search's energies count from the lowest, in DFT, of a few forms of the layer alone, among them any lower one that it had itself made. These reactions were searched, unless a note says otherwise: the sort that is fastest on the clean face and up to two others, at the roomiest places that the layer leaves, and the likeliest of a few sorts of attack on the inhibitor. For each, the precursor was lowered into the layer from up to 32 starts, held with its bonds half made, and annealed. The lowest structures were climbed to saddles, or scanned along those bonds. Where the top was low, the precursor was also drawn back out by stages, to look for a higher point on its way in. DFT then converged the best path's top and its products, but didn't follow the path between them. A saddle has a negative curvature in DFT along the reacting bonds, and may have soft unstable motions besides. Where none was reached, the top is a structure that springs held, without the springs' energy, which can lie above or below the true saddle. Where the way in has a top too, the values are for the one whose free energy at 500 K is estimated to be higher, and each rate takes whichever is higher by its own method and temperature. A second learned potential also annealed some of the best structures, and its structure is used where DFT found that clearly lower. A lower pose or path, or another reaction altogether, may exist.", "states": "All of these are r²SCAN+rVV10's, unless a key names another method. An atom's number is its place in the cell, and a bonded neighbour is any atom within about 1.3 times the sum of the covalent radii, which at a saddle can be a mere contact. Energies count from the surface before the step, with any arriving gas far away. A slab's gap and edges are those of the whole thin slab at its k-points, surface states and underside included, so they aren't the material's own. The dipole is the whole cell's, and is positive where its positive end is on top. The room above a site is the mean distance to the inhibitors' nearest heavy atom from points 1.5, 3 and 4.5 Å above it, each counted up to 6 Å. Positions are those of the precursor and the atoms that hold it, with the vacuum along +z.", "rates": "Rates are by transition-state theory, from each named method's energies on r²SCAN+rVV10's structures, with a value for each temperature. The spread is the range of the methods' logarithms. rev-vdW-DF2 and optB88-vdW are close kin, so their agreement shows little. Gases are ideal, with their translation, rigid rotation, symmetry number and spin. Calculated vibrations are r²SCAN+rVV10's harmonic ones, of the whole molecule and of the surface's light atoms that it engages. A small imaginary one counts as real, and any under 50 cm⁻¹ is raised to that. Estimated vibrations come from a rule of ours, which turns a gas's rigid motions into soft vibrations and is fitted to calculated ones, so their prefactors are only typical ones. On 919 calculated states, most of them outside that fit, it misses the free energy's thermal part by 12% on average (about 13-fold in a rate at 280 °C), and by far more with bulky ligands, so it's shifted to match a like calculated state where there is one. Every site is taken to cover 0.2 nm², to match the calculated one, to ignore its neighbours and to trap each molecule that strikes it while it's empty. Desorption follows from that by detailed balance. “At once” marks a constant over kT/h, about 10¹³ s⁻¹, where this theory fails and no spread is given. A reaction's rate is how fast an unreacted site is converted for good, if that were its only reaction. A product can fall back until its by-product leaves, or until a further step uses it up, which is assumed to take a second. Only the time that a site spends unreacted is counted, so a rate can exceed that step's. The rate includes the wait for a molecule, so it can't exceed the collisions, and methods that all reach that limit may still differ on the barrier. Tunnelling, other conformers and a weakly bound molecule's free gliding are left out, so the spread isn't the whole error. These are single steps on an ideal face, and not rates of growth."}, "known_errors": ["This method's transition states missed our check against measurements: r²SCAN+rVV10 put 18 of 19, mostly of small molecules on silicon and metals, lower against the gas than experiments do, and was off by 0.38 eV on average (76% of their mean size, or 3.7 decades in a rate at 250 °C), and rev-vdW-DF2 by 0.30 eV (59%). A second check judged r²SCAN+rVV10's mean errors by pass marks that we fixed beforehand. Its measurements are mostly of small molecules, and its desorptions mostly of weakly bound ones, near 200 K. The 55 free-energy barriers to desorption from metals were 22% off, mostly too high, which passes, but is no better than guessing one value for all (rev-vdW-DF2 was 30% off, mostly too low, and misses). Without Au and Ag r²SCAN+rVV10's error is 32%, which would miss. The 31 on bare oxides and graphite were 18% off, which passes (rev-vdW-DF2 was 29% off, and misses). The 20 prefactors of desorption were 1.5 decades off, mostly too high, which only just passes, but is no better than guessing one value for all. The 16 free-energy barriers to a first reaction on metals were 26% off, mostly too low, which misses (rev-vdW-DF2 was 26% off, mostly too low, and misses). The 14 free-energy barriers to a layer's decomposition on metals were 51% off, mostly too high, which misses, and is no better than guessing one value for all (rev-vdW-DF2 was 50% off, and misses). The worst was four times too high, in a perfect layer that left its fragments no free site, and 3 more layers gave no value. The 10 chances that a precursor reacts at a collision were 4.2 decades off, too high in 8, which misses, and is no better than guessing one value for all (rev-vdW-DF2 was 4.0 decades off, too high in 8, and misses). About half of those references are our estimates from the dose that saturates a face, whereas the calculation is for its best site. The 12 chances that H₂ or CH₄ reacts at a collision with a metal were 1.6 decades off, too high in 12, which passes (rev-vdW-DF2 was 1.0 decades off, too high in 10, and passes). The 43 full layers' densities were 27% off, which misses. On metals the outcome was right for 42 of 43 molecules that react on heating, and 18 of 27 that leave whole, which misses. Another 5 of its slowest cases hadn't ended. No rate was checked for a precursor of Mo, Ru or Hf, on a native oxide, or for any precursor on a layer.", "The layer is one packing in a small periodic cell, on an ideal slab, and a missing molecule repeats in every cell. A real layer has a range of gaps, and boundaries and dirt, and can spread aside to make room. A co-reactant can also change it, as by hydrolysing a silane's remaining ligands. So these numbers don't say whether a real film grows. No barrier in a layer has been checked against a measurement.", "Forty cases on layers were searched again, from another seed and with twice the effort. In r²SCAN+rVV10, 76 bound states moved by 0.06 eV on average (5% of the binding), and three were lower by 0.2 to 0.9 eV. 126 reactions' tops moved by 0.15 eV (13% of their mean distance from the gas's level): 12 were lower by 0.2 to 1.3 eV, and 14 higher by 0.2 to 1.0. So the fastest rate at 250 °C moved over a hundredfold on 17 of 75 faces. Both searches share their potentials and their rules for sites, and can miss the same path.", "Outside the rates, energies are electronic ones, extrapolated to no smearing, with no zero-point, thermal or entropy terms and no spin–orbit coupling. They hold for this slab and coverage, and the slab's size wasn't varied for this case.", "These are calculated steps on ideal slabs, and no forecast of whether or where a film grows, even where the methods agree. A rule that we built on such steps called 22 of 50 published cases of selective deposition rightly (44%), where always saying “no selectivity” gets 25.", "The Si₃N₄ slab isn't in its lowest form. The values here count from the slab as it was prepared, unless they say otherwise."], "doubts": ["This is one patch of 1.2 nm² of one glass, whose sites differ from each other and from other patches'. Its top has tetrahedra that share an edge, which may be unusually reactive."], "on_the_full_layer": {"the_layer_alone": {"room_above_the_roomiest_site_Å": 2.5, "gap_eV": {"r²SCAN+rVV10": 1.52, "HSE06-D3(BJ)": 2.53}, "band_edges_from_the_vacuum_eV": {"r²SCAN+rVV10": {"highest_filled": -5.36, "lowest_empty": -3.85}, "HSE06-D3(BJ)": {"highest_filled": -5.97, "lowest_empty": -3.43}}, "dipole_e_Å": -0.03}, "binding": {"value": {"quantity": "adsorption energy of the whole precursor, which is negative where it binds", "eV": {"r²SCAN+rVV10": -0.49, "HSE06-D3(BJ)": -0.37, "optB88-vdW": -0.56, "rev-vdW-DF2": -0.35}, "agreement": "The slab's 4 methods with dispersion agree on the sign, and span 0.21 eV, or 43% of r²SCAN+rVV10's value."}, "held_by": "no bond or hydrogen bond, going by distances", "shortest_distances_Å": {"its O to the face's Si": 3.1}, "height_of_its_Ru_above_the_undisturbed_layer's_highest_heavy_atom_Å": -1.7, "bader_charge_of_the_bound_molecule_e": -0.18}, "reactions": [{"sort": "a reaction in which the face's Si–N bond parts", "equation": "RuO₄ → RuO₄*, with new covalent bonds"}, {"sort": "an attack across one of the inhibitor's π bonds", "equation": "[C₅HF₆O₂]* + RuO₄ → [C₅HF₆O₂]O₂RuO₂*", "outcome": "DFT converged a saddle, which in the learned potential leads from the whole precursor to the products. On the way in between the inhibitors, the potential found no hump that lay above both its own top of the reaction and a level 1.1 eV under the gas.", "doubts": ["Some of these results are doubtful; see the notes after them."], "values": [{"quantity": "energy of the saddle, from the layer and the gas apart", "eV": {"r²SCAN+rVV10": 0.02, "HSE06-D3(BJ)": 0.08, "optB88-vdW": -0.03, "rev-vdW-DF2": 0.12}, "agreement": "The slab's 4 methods with dispersion lie on both sides of zero, and span 0.15 eV."}, {"quantity": "barrier, from the bound precursor to the saddle", "eV": {"r²SCAN+rVV10": 0.51, "HSE06-D3(BJ)": 0.44, "optB88-vdW": 0.54, "rev-vdW-DF2": 0.47}, "agreement": "The slab's 4 methods with dispersion span 0.10 eV, or 20% of r²SCAN+rVV10's value."}, {"quantity": "reaction energy with all the products on the surface, from the layer and the gas apart", "eV": {"r²SCAN+rVV10": -1.17, "HSE06-D3(BJ)": -1.84, "optB88-vdW": -0.91, "rev-vdW-DF2": -0.79}, "agreement": "The slab's 4 methods with dispersion agree on the sign, and span 1.05 eV, or 90% of r²SCAN+rVV10's value."}], "states": [{"state": "the reaction's top", "energy_eV": 0.02, "lengths_Å": {"C116–O129": 2.08, "C117–O130": 1.95}, "height_of_its_Ru_above_the_undisturbed_layer's_highest_heavy_atom_Å": -1.4, "bonded_neighbours_Å": {"C116": "H127 1.08, C117 1.42, C115 1.45", "C117": "O118 1.30, C116 1.42, C119 1.54", "O129": "Ru128 1.73", "O130": "Ru128 1.75"}, "bader_charges_e": {"C116": 0.05, "C117": 0.88, "O129": -0.64, "O130": -0.73}, "gap_eV": {"r²SCAN+rVV10": 0.02, "HSE06-D3(BJ)": 0.36}, "dipole_e_Å": -0.21}, {"state": "the products on the surface", "energy_eV": -1.17, "lengths_Å": {"C116–O129": 1.43, "C117–O130": 1.43}, "height_of_its_Ru_above_the_undisturbed_layer's_highest_heavy_atom_Å": -1.5, "bonded_neighbours_Å": {"C116": "H127 1.09, O129 1.43, C115 1.52, C117 1.55", "C117": "O118 1.35, O130 1.43, C116 1.55, C119 1.55", "O129": "C116 1.43, Ru128 1.88", "O130": "C117 1.43, Ru128 1.89"}, "bader_charges_e": {"C116": 0.47, "C117": 1.17, "O129": -0.9, "O130": -0.95}, "gap_eV": {"r²SCAN+rVV10": 0.02, "HSE06-D3(BJ)": 0.26}, "dipole_e_Å": -0.12}], "positions_Å": {"the reaction's top": "C115 9.04 6.83 15.86; C116 7.63 7.01 16.14; C117 6.67 7.22 15.12; O118 6.89 7.35 13.84; C119 5.29 6.60 15.41; H127 7.25 6.62 17.07; Ru128 6.84 10.03 16.66; O129 8.00 8.82 17.11; O130 5.99 9.01 15.52; O131 5.83 10.44 17.94; O132 7.58 11.31 15.85"}, "notes_on_the_results": {"doubts": ["r²SCAN+rVV10 gives the products on the surface a fractional moment (0.28), as when it spreads a charge too widely."]}}], "not_searched": ["The clean face's reaction N–H* + RuO₄ → N–RuO₃(OH)* wasn't searched here."], "rates": {"celsius": [150, 250, 350], "gas_pressure_Pa": 10, "log10_collisions_with_a_site_per_second": [4.3, 4.3, 4.2], "the_whole_molecule": {"vibrations": "estimated", "entropy_of_adsorption_J_per_mol_K_at_250_C_and_1_bar": -141, "desorption": {"log10_prefactor_per_second_at_250_C": 15.4, "arrhenius_activation_energy_eV_at_250_C": {"r²SCAN+rVV10": 0.37, "optB88-vdW": 0.45, "HSE06-D3(BJ)": 0.25}, "log10_rate_constant_per_second": {"r²SCAN+rVV10": [10.9, 11.8, 12.4], "rev-vdW-DF2": [12.5, "at once", "at once"], "optB88-vdW": [10.0, 11.1, 11.7], "HSE06-D3(BJ)": [12.4, 13.0, "at once"], "spread": [2.5, null, null]}}, "log10_share_of_sites_taken_if_it_did_not_react": {"r²SCAN+rVV10": [-6.6, -7.5, -8.1], "rev-vdW-DF2": [-8.2, -8.8, -9.2], "optB88-vdW": [-5.7, -6.8, -7.5], "HSE06-D3(BJ)": [-8.1, -8.7, -9.1], "spread": [2.5, 2.0, 1.7]}}, "reactions": [{"equation": "RuO₄ → RuO₄*, with new covalent bonds"}, {"equation": "[C₅HF₆O₂]* + RuO₄ → [C₅HF₆O₂]O₂RuO₂*, where the inhibitor's group is in square brackets", "note": "By r²SCAN+rVV10 at 250 °C its product mostly falls back, so its rate rests on the assumed further step, and would be higher if that is quicker.", "vibrations": "calculated and estimated", "over_its_transition_state_from_the_bound_molecule": {"log10_prefactor_per_second_at_250_C": 11.8, "arrhenius_activation_energy_eV_at_250_C": {"r²SCAN+rVV10": 0.48, "rev-vdW-DF2": 0.44, "optB88-vdW": 0.51, "HSE06-D3(BJ)": 0.41}, "log10_rate_constant_per_second": {"r²SCAN+rVV10": [6.1, 7.2, 7.9], "rev-vdW-DF2": [6.6, 7.6, 8.3], "optB88-vdW": [5.8, 6.9, 7.7], "HSE06-D3(BJ)": [6.9, 7.9, 8.5], "spread": [1.1, 1.0, 0.8]}}, "log10_reverse_rate_constant_per_second": {"r²SCAN+rVV10": [-1.5, 1.3, 3.2], "rev-vdW-DF2": [1.9, 4.0, 5.5], "optB88-vdW": [2.1, 4.2, 5.7], "HSE06-D3(BJ)": [-10.2, -5.8, -2.7], "spread": [12.3, 10.0, 8.4]}, "log10_rate_of_first_reaching_its_product_per_site_per_second": {"r²SCAN+rVV10": [-0.5, -0.3, -0.2], "rev-vdW-DF2": [-1.6, -1.2, -0.9], "optB88-vdW": [0.1, 0.1, 0.2], "HSE06-D3(BJ)": [-1.1, -0.8, -0.6], "spread": [1.7, 1.3, 1.1]}, "log10_rate_per_site_per_second_if_it_were_the_only_reaction": {"r²SCAN+rVV10": [-0.5, -1.7, -3.4], "rev-vdW-DF2": [-3.5, -5.3, -6.5], "optB88-vdW": [-2.0, -4.1, -5.5], "HSE06-D3(BJ)": [-1.1, -0.8, -0.6], "spread": [3.0, 4.5, 5.9]}}]}}, "on_the_layer_with_one_molecule_missing": {"doubts": ["Some of these results are doubtful; see the notes after them."], "the_layer_alone": {"room_above_the_roomiest_site_Å": 4.8, "gap_eV": {"r²SCAN+rVV10": 1.56, "HSE06-D3(BJ)": 2.56}, "band_edges_from_the_vacuum_eV": {"r²SCAN+rVV10": {"highest_filled": -5.03, "lowest_empty": -3.47}, "HSE06-D3(BJ)": {"highest_filled": -5.64, "lowest_empty": -3.08}}, "dipole_e_Å": 0.16}, "binding": {"value": {"quantity": "adsorption energy of the whole precursor, which is negative where it binds", "eV": {"r²SCAN+rVV10": -0.79, "HSE06-D3(BJ)": -0.65, "optB88-vdW": -0.86, "rev-vdW-DF2": -0.64}, "agreement": "The slab's 4 methods with dispersion agree on the sign, and span 0.22 eV, or 28% of r²SCAN+rVV10's value."}, "held_by": "no bond or hydrogen bond, going by distances", "shortest_distances_Å": {"its O to the face's Si": 2.78}, "height_of_its_Ru_above_the_undisturbed_layer's_highest_heavy_atom_Å": -1.9, "bader_charge_of_the_bound_molecule_e": -0.29}, "reactions": [{"sort": "a reaction in which the face's Si–N bond parts", "equation": "RuO₄ → RuO₄*, with new covalent bonds"}, {"sort": "an attack across one of the inhibitor's π bonds", "equation": "[C₅HF₆O₂]* + RuO₄ → [C₅HF₆O₂]O₂RuO₂*", "outcome": "DFT converged a saddle, which in the learned potential leads from the whole precursor to the products. On the way in between the inhibitors, the potential found no hump that lay above both its own top of the reaction and a level 1.1 eV under the gas.", "values": [{"quantity": "energy of the saddle, from the layer and the gas apart", "eV": {"r²SCAN+rVV10": -0.08, "HSE06-D3(BJ)": 0.03, "optB88-vdW": -0.08, "rev-vdW-DF2": 0.02}, "agreement": "The slab's 4 methods with dispersion lie on both sides of zero, and span 0.11 eV, about a value near zero."}, {"quantity": "barrier, from the bound precursor to the saddle", "eV": {"r²SCAN+rVV10": 0.71, "HSE06-D3(BJ)": 0.68, "optB88-vdW": 0.77, "rev-vdW-DF2": 0.66}, "agreement": "The slab's 4 methods with dispersion span 0.11 eV, or 15% of r²SCAN+rVV10's value."}, {"quantity": "reaction energy with all the products on the surface, from the layer and the gas apart", "eV": {"r²SCAN+rVV10": -1.5, "HSE06-D3(BJ)": -2.07, "optB88-vdW": -1.15, "rev-vdW-DF2": -1.08}, "agreement": "The slab's 4 methods with dispersion agree on the sign, and span 0.99 eV, or 66% of r²SCAN+rVV10's value."}], "states": [{"state": "the reaction's top", "energy_eV": -0.08, "lengths_Å": {"C106–O118": 1.91, "C105–O119": 2.17}, "height_of_its_Ru_above_the_undisturbed_layer's_highest_heavy_atom_Å": 0.4, "bonded_neighbours_Å": {"C105": "H116 1.08, C106 1.41, C104 1.44", "C106": "O107 1.31, C105 1.41, C108 1.54", "O118": "Ru117 1.74", "O119": "Ru117 1.73"}, "bader_charges_e": {"C105": 0.04, "C106": 0.9, "O118": -0.68, "O119": -0.64}, "gap_eV": {"r²SCAN+rVV10": 0.05, "HSE06-D3(BJ)": 0.71}, "dipole_e_Å": -0.12}, {"state": "the products on the surface", "energy_eV": -1.5, "lengths_Å": {"C106–O118": 1.43, "C105–O119": 1.44}, "height_of_its_Ru_above_the_undisturbed_layer's_highest_heavy_atom_Å": 1.0, "bonded_neighbours_Å": {"C105": "H116 1.09, O119 1.44, C106 1.53, C104 1.53", "C106": "O107 1.35, O118 1.43, C105 1.53, C108 1.56", "O118": "C106 1.43, Ru117 1.88", "O119": "C105 1.44, Ru117 1.88"}, "bader_charges_e": {"C105": 0.47, "C106": 1.16, "O118": -0.9, "O119": -0.89}, "gap_eV": {"r²SCAN+rVV10": 0.28, "HSE06-D3(BJ)": 1.08}, "dipole_e_Å": -0.19}], "positions_Å": {"the reaction's top": "C104 3.44 1.38 15.89; C105 2.19 0.96 16.50; C106 0.93 1.33 15.97; O107 0.68 1.63 14.73; C108 -0.27 0.70 16.70; H116 2.21 0.21 17.27; Ru117 1.67 3.78 17.87; O118 0.62 3.08 16.68; O119 2.70 2.40 18.03; O120 2.52 5.07 17.20; O121 0.83 4.07 19.30"}}], "not_searched": ["The clean face's reaction N–H* + RuO₄ → N–RuO₃(OH)* wasn't searched here."], "rates": {"celsius": [150, 250, 350], "gas_pressure_Pa": 10, "log10_collisions_with_a_site_per_second": [4.3, 4.3, 4.2], "the_whole_molecule": {"vibrations": "estimated", "entropy_of_adsorption_J_per_mol_K_at_250_C_and_1_bar": -141, "desorption": {"log10_prefactor_per_second_at_250_C": 15.4, "arrhenius_activation_energy_eV_at_250_C": {"r²SCAN+rVV10": 0.67, "rev-vdW-DF2": 0.52, "optB88-vdW": 0.74, "HSE06-D3(BJ)": 0.54}, "log10_rate_constant_per_second": {"r²SCAN+rVV10": [7.4, 8.9, 9.9], "rev-vdW-DF2": [9.2, 10.4, 11.2], "optB88-vdW": [6.5, 8.3, 9.4], "HSE06-D3(BJ)": [8.9, 10.2, 11.0], "spread": [2.7, 2.1, 1.8]}}, "log10_share_of_sites_taken_if_it_did_not_react": {"r²SCAN+rVV10": [-3.1, -4.7, -5.7], "rev-vdW-DF2": [-4.9, -6.1, -6.9], "optB88-vdW": [-2.2, -4.0, -5.2], "HSE06-D3(BJ)": [-4.6, -5.9, -6.8], "spread": [2.7, 2.1, 1.7]}}, "reactions": [{"equation": "RuO₄ → RuO₄*, with new covalent bonds"}, {"equation": "[C₅HF₆O₂]* + RuO₄ → [C₅HF₆O₂]O₂RuO₂*, where the inhibitor's group is in square brackets", "note": "By r²SCAN+rVV10 at 350 °C its product mostly falls back, so its rate rests on the assumed further step, and would be higher if that is quicker.", "vibrations": "calculated and estimated", "over_its_transition_state_from_the_bound_molecule": {"log10_prefactor_per_second_at_250_C": 11.9, "arrhenius_activation_energy_eV_at_250_C": {"r²SCAN+rVV10": 0.68, "rev-vdW-DF2": 0.63, "optB88-vdW": 0.75, "HSE06-D3(BJ)": 0.66}, "log10_rate_constant_per_second": {"r²SCAN+rVV10": [3.8, 5.3, 6.4], "rev-vdW-DF2": [4.4, 5.8, 6.8], "optB88-vdW": [3.0, 4.7, 5.9], "HSE06-D3(BJ)": [4.1, 5.6, 6.6], "spread": [1.4, 1.1, 0.9]}}, "log10_reverse_rate_constant_per_second": {"r²SCAN+rVV10": [-4.2, -0.9, 1.4], "rev-vdW-DF2": [-0.4, 2.2, 4.0], "optB88-vdW": [-0.1, 2.4, 4.2], "HSE06-D3(BJ)": [-12.3, -7.4, -4.1], "spread": [12.2, 9.8, 8.3]}, "log10_rate_of_first_reaching_its_product_per_site_per_second": {"r²SCAN+rVV10": [0.7, 0.7, 0.7], "rev-vdW-DF2": [-0.5, -0.3, -0.1], "optB88-vdW": [0.8, 0.7, 0.7], "HSE06-D3(BJ)": [-0.6, -0.4, -0.2], "spread": [1.4, 1.1, 0.9]}, "log10_rate_per_site_per_second_if_it_were_the_only_reaction": {"r²SCAN+rVV10": [0.7, 0.6, -0.7], "rev-vdW-DF2": [-0.6, -2.5, -4.1], "optB88-vdW": [0.5, -1.7, -3.5], "HSE06-D3(BJ)": [-0.6, -0.4, -0.2], "spread": [1.3, 3.1, 3.9]}}]}, "notes_on_the_results": {"doubts": ["D3's coefficients for Ru switch near these structures, by a step of about 0.11 eV for each such atom, so HSE06-D3(BJ)'s values are less sure."]}}, "run_times": ["annealing of the layer with the learned potential PET-MAD and D3(BJ), 2 runs (116 to 127 atoms): 242 to 248 s each on 16 vCPUs (Intel Xeon).", "search for the precursor's poses on the layer with the learned potential PET-MAD and D3(BJ), 2 runs (121 to 132 atoms): 591 to 707 s each on 16 vCPUs (AMD EPYC, Intel Xeon).", "search for the precursor's reaction in the layer with the learned potential PET-MAD and D3(BJ), 4 runs (121 to 132 atoms): 1,398 to 1,786 s each on 16 vCPUs (AMD EPYC, Intel Xeon).", "r²SCAN+rVV10 relaxation of a molecule in the DFT code, with the learned potential PET-MAD choosing the steps (5 atoms): 20 s on 8 vCPUs (AMD EPYC).", "r²SCAN+rVV10 single point of a molecule in the DFT code, with a search for lower electronic states (5 atoms): 37 s on 8 vCPUs (AMD EPYC).", "r²SCAN+rVV10 relaxation, with the learned potential PET-MAD choosing the steps, 16 runs (116 to 132 atoms): 25 to 297 s each on 16 vCPUs (AMD EPYC, Intel Xeon).", "anneals by molecular dynamics, and relaxations with a learned potential, and not DFT, 6 runs (121 to 132 atoms): 108 to 147 s each on one shared H100.", "r²SCAN+rVV10 single point, with a search for lower electronic states, 10 runs (116 to 132 atoms): 63 to 488 s each on 16 vCPUs (AMD EPYC, Intel Xeon).", "r²SCAN+rVV10 held relaxation, with the learned potential PET-MAD choosing the steps, 2 runs (121 to 132 atoms): 84 to 123 s each on 16 vCPUs (AMD EPYC, Intel Xeon).", "r²SCAN+rVV10 search for a saddle in the DFT code, with the learned potential PET-MAD choosing the steps, 3 runs (121 to 132 atoms): 147 to 281 s each on 16 vCPUs (AMD EPYC, Intel Xeon).", "rev-vdW-DF2 single point, with a search for lower electronic states, 2 runs (116 to 127 atoms): 31 to 119 s each on 16 vCPUs (AMD EPYC).", "optB88-vdW single point, with a search for lower electronic states, 2 runs (116 to 127 atoms): 31 to 106 s each on 16 vCPUs (AMD EPYC, Intel Xeon).", "HSE06-D3(BJ) single point, with a search for lower electronic states, 2 runs (116 to 127 atoms): 15 to 17 s each on one H100.", "rev-vdW-DF2 single point of a molecule in the DFT code, with a search for lower electronic states (5 atoms): 24 s on 8 vCPUs (Intel Xeon).", "optB88-vdW single point of a molecule in the DFT code, with a search for lower electronic states (5 atoms): 24 s on 8 vCPUs (Intel Xeon).", "HSE06-D3(BJ) single point of a molecule in the DFT code, with a search for lower electronic states (5 atoms): 30 s on 8 vCPUs (Intel Xeon).", "rev-vdW-DF2 single points on 4 structures in the DFT code, with a search for lower electronic states, 2 runs (121 to 132 atoms): 348 to 1,473 s each on 16 vCPUs (AMD EPYC, Intel Xeon).", "optB88-vdW single points on 4 structures in the DFT code, with a search for lower electronic states, 2 runs (121 to 132 atoms): 242 to 4,440 s each on 16 vCPUs (AMD EPYC, Intel Xeon).", "HSE06-D3(BJ) single points on 4 structures in the DFT code, with a search for lower electronic states, 2 runs (121 to 132 atoms): 88 to 95 s each on one H100.", "r²SCAN+rVV10 force constants by finite differences in the DFT code, 4 runs (116 to 132 atoms): 127 to 1,630 s each on 16 vCPUs (AMD EPYC, Intel Xeon).", "r²SCAN+rVV10 force constants by finite differences in the DFT code (5 atoms): 130 s on 8 vCPUs (Intel Xeon)."]}